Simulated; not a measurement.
{"formula": "YSc3Se6", "space_group": "P2_1/m", "property": "point defect", "of": {"defect": "Se vacancy", "site": ["Se", "2e", 0.4534, 0.25, 0.113]}, "method": {"name": "r²SCAN supercell at one k-point, searched from several starting structures in PBEsol, corrected for its size, and set against HSE06's band edges", "program": "VASP 6.6.1, with our DFT code for the band edges and the permittivity, and pydefect 0.10.1 for the correction", "known_error": "Seven anion vacancies' levels were 0.6 eV from measured ones on average; formation energies were 0.5 eV off for Schottky and Frenkel pairs, nearly all in halides, and a like calculation of neutral oxygen vacancies was 0.8 eV off."}, "caution": "Some of these results are doubtful; see the notes after them.", "values": {"host_band_gap_eV": 1.17, "stable_charges": [2, 1, 0], "further_charges_may_be_stable": true, "transition_levels": [{"charges": "+2/+1", "above_valence_band_eV": 1.06, "below_conduction_band_eV": 0.11, "kind": "shallow donor"}, {"charges": "+1/0", "above_valence_band_eV": 1.14, "below_conduction_band_eV": 0.03, "kind": "shallow donor"}], "formation_energy_with_fermi_level_at_valence_band_top_eV": {"+2": -0.86, "+1": 0.2, "0": 1.34}, "formation_energy_with_fermi_level_in_mid_gap_eV": 0.31, "growth_for_these_energies": {"favours_the_defect": "most", "chemical_potentials_from_elements_at_0_K_eV": {"Se": -2.03}, "in_equilibrium_with": ["the phases into which the crystal would decompose, in its place", "solid Sc₂Se₃ from the Materials Project", "solid Sc₃Se₄ (structure by analogy)"]}, "opposite_growth": {"chemical_potentials_from_elements_at_0_K_eV": {"Se": 0.0}, "in_equilibrium_with": ["the phases into which the crystal would decompose, in its place", "elemental Se"], "adds_to_formation_energy_eV": 2.03}}, "structure": {"cell": {"a": 11.561, "b": 3.909, "c": 11.381, "beta": 112.37}, "sites": [["Y", "2e", 0.0491, 0.25, 0.2056], ["Sc", "2e", 0.1662, 0.25, 0.5957], ["Sc", "2e", 0.437, 0.25, 0.338], ["Sc", "2e", 0.7058, 0.25, 0.9802], ["Se", "2e", 0.1064, 0.25, 0.9684], ["Se", "2e", 0.3923, 0.25, 0.5616], ["Se", "2e", 0.4534, 0.25, 0.113], ["Se", "2e", 0.7418, 0.25, 0.757], ["Se", "2e", 0.7911, 0.25, 0.2385], ["Se", "2e", 0.9264, 0.25, 0.5878]], "relaxed_in": "r²SCAN", "starting_structure": "a calculated one from the Alexandria database"}, "ground_state": {"method": "r²SCAN", "program": "our DFT code", "energy_above_hull_meV_per_atom": 38, "magnetic_order": "none"}, "notes_on_the_results": {"notes": ["Charges from +2 to 0 were calculated, in a supercell of 60 atoms whose images lie 11.4 Å apart. There, at one mean-value k-point, away from Γ, VASP relaxed eight defect structures with PBEsol, and then, with r²SCAN, the best at each charge that the defect held. A relaxation stops, often at its first step in the second functional, once it is predicted to gain under 4 meV more in the first or 8 meV in the second, and that gain is counted. One that runs out of steps may have up to 50 meV left. The size correction (after Kumagai and Oba) uses a static permittivity of 18 to 22 by axis. Of three sites it is on the one that is lowest at a charge of +2, by 0.35 and 0.86 eV in PBEsol. Its other charges were started only there, and on another site its levels may differ. Of the six sites that Se has, only three were calculated.", "Aligned by the mean electrostatic potential, HSE06's valence-band top lies 0.21 eV below r²SCAN's, and its conduction-band bottom 0.18 eV above r²SCAN's, whose gap is 0.78 eV with the supercell's settings. Unless it is said below, a deep level stays put while those edges move, so its depth changes by that edge's shift.", "The level (+2/+1) is shallow: no deeper state of its electron was found by a search that began in PBEsol, and a hydrogen-like model with a calculated band mass of 0.8 free-electron masses binds it by roughly 0.11 eV. The level (+1/0) is shallow: no deeper state of its electron was found by a search that began in PBEsol, and a hydrogen-like model with a calculated band mass of 0.8 free-electron masses binds it by roughly 0.028 eV.", "At a charge of +2, its 3 nearest Sc (at first 2.62 Å away) move about 0.3 Å outwards.", "These energies put the crystal 38 meV per atom above its competing phases of other formulas, so it is taken as level with them, which narrows the chemical potentials' range or fixes them.", "No run was made at a negative charge, since the search stops where PBEsol shows no level of the defect's own for more electrons, so such a state isn't ruled out.", "With the Fermi level less than 0.43 eV above the valence-band top its energy is below zero, so it would form until it had pushed the Fermi level back.", "The remaining notes are on the crystal's structure and ground state.", "At its size, the gap in r²SCAN is typically 20 to 40% too narrow, by our tests, and can be under half the real one."]}, "run_times": {"this_property": ["Our DFT code, r²SCAN single point (20 atoms, 24 k-points): 44 s on 4 vCPUs (Intel Xeon).", "Our DFT code, HSE06 single point (20 atoms, 48 k-points): 3.9 min on 32 vCPUs (Intel Xeon).", "Our DFT code, r²SCAN single point with band energies (20 atoms, 48 k-points, bands at 4 k-points): 11 s on 16 vCPUs (AMD EPYC).", "Our DFT code, r²SCAN DFPT Γ-point phonons, permittivity and Born charges with their ground state (20 atoms, 90 k-points, further k-points of its own for the field's response): 5.5 min on 16 vCPUs (AMD EPYC).", "pydefect, finite-size charge corrections, 6 runs: 2 s each on 4 vCPUs, summing to 12 s.", "Its runs, timed or not, include those on the perfect crystal, and any on an element, but not those behind its hull of competing phases."]}}